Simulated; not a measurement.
{"series": "Core levels after adsorption of N2O on hydroxylated crystalline oxides", "what_changes": "the oxide", "about": "These values are gathered from the members' own records, and the series may have further members that aren't given here. A pair of members is compared in the methods that have both. The methods disagree on it if two put it in opposite orders, each by more than any stated margin, and it's otherwise too close to tell if one is within that margin. Signs are counted likewise. A percentage is null where the mean size is within the margin. Agreement between methods doesn't show that they're right.", "quantities": [{"quantity": "O 1s binding energy from the clean face's vacuum level, in eV", "methods_and_checks": ["Plane-wave PAW DFT in VASP 6.6.1, as the difference of total energies with and without a core hole, corrected on a surface for the hole's periodic images. Each functional takes the same structure, which r²SCAN+rVV10 in our DFT code relaxed, mostly from a learned potential's proposal. Each element's binding energies are tied to one measured line, so the functionals' agreement on their size shows little, and it's their changes between members that test them. The runs have a frozen core, and on our test molecules r²SCAN's 2p shifts of Al, Si, P and S were on average 6 to 7% larger than all-electron PySCF's, by up to 0.6 eV, and some metals' were off by as large a share or more. A small shift whose initial- and final-state parts nearly cancel can be off by a larger one. A member with unlike atoms of an element gives the sort that its note names. Unless the quantity names an element, that atom can be of another element from one member to the next, as the one that binds comes first. Outside metals each face has its own zero, its vacuum level, so a change of binding energy between faces includes that of their potentials, and spectra wouldn't show it as it stands. Members can differ in their site and coverage, and their own records have the known errors."], "members": [{"member": "hydroxylated monoclinic ZrO₂(-111), with 4.5 bridging OH per nm²", "note": "1s of O in N2O, bonded to N, and to Zr of the surface; its own record has a doubt; its sort is unchecked against measurements. Its energy was slow to settle, probably as electrons drifted into a level that the hole pulls down, so every functional's value may include some or all of that transfer.", "r²SCAN": 540.52, "HSE06": 540.51, "PBEsol": 540.41}, {"member": "hydroxylated monoclinic HfO₂(-111), with 2.3 terminal OH and 2.3 bridging OH per nm²", "note": "1s of O in N2O, bonded to N, and to Hf of the surface; its own record has a doubt; its sort is unchecked against measurements. Its energy was slow to settle, probably as electrons drifted into a level that the hole pulls down, so every functional's value may include some or all of that transfer.", "HSE06": 540.71, "PBEsol": 540.65}]}, {"quantity": "shift from free N2O's O bonded to N, in eV", "methods_and_checks": ["Plane-wave PAW DFT in VASP 6.6.1, as the difference of total energies with and without a core hole, corrected on a surface for the hole's periodic images. Each functional takes the same structure, which r²SCAN+rVV10 in our DFT code relaxed, mostly from a learned potential's proposal. Each element's binding energies are tied to one measured line, so the functionals' agreement on their size shows little, and it's their changes between members that test them. The runs have a frozen core, and on our test molecules r²SCAN's 2p shifts of Al, Si, P and S were on average 6 to 7% larger than all-electron PySCF's, by up to 0.6 eV, and some metals' were off by as large a share or more. A small shift whose initial- and final-state parts nearly cancel can be off by a larger one. A member with unlike atoms of an element gives the sort that its note names. Unless the quantity names an element, that atom can be of another element from one member to the next, as the one that binds comes first. Outside metals each face has its own zero, its vacuum level, so a change of binding energy between faces includes that of their potentials, and spectra wouldn't show it as it stands. Members can differ in their site and coverage, and their own records have the known errors."], "members": [{"member": "hydroxylated monoclinic ZrO₂(-111), with 4.5 bridging OH per nm²", "note": "1s of O in N2O, bonded to N, and to Zr of the surface; counted from free N2O's O bonded to N; its own record has a doubt; its sort is unchecked against measurements. Its energy was slow to settle, probably as electrons drifted into a level that the hole pulls down, so every functional's value may include some or all of that transfer.", "r²SCAN": -1.28, "HSE06": -1.17, "PBEsol": -1.41}, {"member": "hydroxylated monoclinic HfO₂(-111), with 2.3 terminal OH and 2.3 bridging OH per nm²", "note": "1s of O in N2O, bonded to N, and to Hf of the surface; counted from free N2O's O bonded to N; its own record has a doubt; its sort is unchecked against measurements. Its energy was slow to settle, probably as electrons drifted into a level that the hole pulls down, so every functional's value may include some or all of that transfer.", "HSE06": -0.97, "PBEsol": -1.17}]}, {"quantity": "shift from free N2O's N bonded to N, in eV", "methods_and_checks": ["Plane-wave PAW DFT in VASP 6.6.1, as the difference of total energies with and without a core hole, corrected on a surface for the hole's periodic images. Each functional takes the same structure, which r²SCAN+rVV10 in our DFT code relaxed, mostly from a learned potential's proposal. Each element's binding energies are tied to one measured line, so the functionals' agreement on their size shows little, and it's their changes between members that test them. The runs have a frozen core, and on our test molecules r²SCAN's 2p shifts of Al, Si, P and S were on average 6 to 7% larger than all-electron PySCF's, by up to 0.6 eV, and some metals' were off by as large a share or more. A small shift whose initial- and final-state parts nearly cancel can be off by a larger one. A member with unlike atoms of an element gives the sort that its note names. Unless the quantity names an element, that atom can be of another element from one member to the next, as the one that binds comes first. Outside metals each face has its own zero, its vacuum level, so a change of binding energy between faces includes that of their potentials, and spectra wouldn't show it as it stands. Members can differ in their site and coverage, and their own records have the known errors."], "members": [{"member": "hydroxylated monoclinic ZrO₂(-111), with 4.5 bridging OH per nm²", "note": "1s of N in N2O, bonded to N; counted from free N2O's N bonded to N; its own record has a doubt; its sort is unchecked against measurements. Its energy was slow to settle, probably as electrons drifted into a level that the hole pulls down, so every functional's value may include some or all of that transfer.", "r²SCAN": -1.67, "HSE06": -1.4, "PBEsol": -1.7}, {"member": "hydroxylated monoclinic HfO₂(-111), with 2.3 terminal OH and 2.3 bridging OH per nm²", "note": "1s of N in N2O, bonded to N; counted from free N2O's N bonded to N; its own record has a doubt; its sort is unchecked against measurements. Its energy was slow to settle, probably as electrons drifted into a level that the hole pulls down, so every functional's value may include some or all of that transfer.", "r²SCAN": -1.32, "HSE06": -1.08, "PBEsol": -1.4}], "agreement": {"margin": 0.1, "all methods": {"on_each_member's_sign": {"agree": 2, "disagree": 0}, "on_each_pair's_order": {"agree": 1, "disagree": 0}}, "HSE06 against r²SCAN": {"on_each_member's_sign": {"agree": 2, "disagree": 0}, "on_each_pair's_order": {"agree": 1, "disagree": 0}, "mean_difference": 0.255, "mean_absolute_difference_as_percent_of_the_mean_size": 17.1, "mean_absolute_difference_in_changes_between_members_as_percent_of_their_mean_size": 8.6}, "PBEsol against r²SCAN": {"on_each_member's_sign": {"agree": 2, "disagree": 0}, "on_each_pair's_order": {"agree": 1, "disagree": 0}, "mean_difference": -0.055, "mean_absolute_difference_as_percent_of_the_mean_size": 3.7, "mean_absolute_difference_in_changes_between_members_as_percent_of_their_mean_size": 14.3}}}, {"quantity": "shift from the substrate's own line, of a surface atom that the species has changed, in eV", "methods_and_checks": ["Plane-wave PAW DFT in VASP 6.6.1, as the difference of total energies with and without a core hole, corrected on a surface for the hole's periodic images. Each functional takes the same structure, which r²SCAN+rVV10 in our DFT code relaxed, mostly from a learned potential's proposal. Each element's binding energies are tied to one measured line, so the functionals' agreement on their size shows little, and it's their changes between members that test them. The runs have a frozen core, and on our test molecules r²SCAN's 2p shifts of Al, Si, P and S were on average 6 to 7% larger than all-electron PySCF's, by up to 0.6 eV, and some metals' were off by as large a share or more. A small shift whose initial- and final-state parts nearly cancel can be off by a larger one. A member with unlike atoms of an element gives the sort that its note names. Unless the quantity names an element, that atom can be of another element from one member to the next, as the one that binds comes first. Outside metals each face has its own zero, its vacuum level, so a change of binding energy between faces includes that of their potentials, and spectra wouldn't show it as it stands. Members can differ in their site and coverage, and their own records have the known errors."], "members": [{"member": "hydroxylated monoclinic ZrO₂(-111), with 4.5 bridging OH per nm²", "note": "3d5/2 of surface Zr bonded to 6 O, and to O of the species; its sort is unchecked against measurements", "r²SCAN": -0.18, "HSE06": -0.19, "PBEsol": -0.15}, {"member": "hydroxylated monoclinic HfO₂(-111), with 2.3 terminal OH and 2.3 bridging OH per nm²", "note": "4f7/2 of surface Hf bonded to 6 O, and to O of the species; its sort is unchecked against measurements", "r²SCAN": 0.21, "HSE06": 0.23, "PBEsol": 0.21}], "agreement": {"margin": 0.1, "all methods": {"on_each_member's_sign": {"agree": 2, "disagree": 0}, "on_each_pair's_order": {"agree": 1, "disagree": 0}}, "HSE06 against r²SCAN": {"on_each_member's_sign": {"agree": 2, "disagree": 0}, "on_each_pair's_order": {"agree": 1, "disagree": 0}, "mean_difference": 0.005, "mean_absolute_difference_as_percent_of_the_mean_size": 7.7, "mean_absolute_difference_in_changes_between_members_as_percent_of_their_mean_size": 7.7}, "PBEsol against r²SCAN": {"on_each_member's_sign": {"agree": 2, "disagree": 0}, "on_each_pair's_order": {"agree": 1, "disagree": 0}, "mean_difference": 0.015, "mean_absolute_difference_as_percent_of_the_mean_size": 7.7, "mean_absolute_difference_in_changes_between_members_as_percent_of_their_mean_size": 7.7}}}]}